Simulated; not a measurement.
{"formula": "Ta", "space_group": "Im-3m", "property": "the elastic constants, and the bulk, shear and Young's moduli", "method": {"name": "small strains, starting from the crystal as relaxed in revPBE", "program": "our DFT code", "run_in": "revPBE", "as_run": ["Our DFT code strained the relaxed crystal, in revPBE."], "in_general": "The cell is strained slightly along each independent direction, its atoms are relaxed, and the elastic constants are read from the stresses, in the ground state's own method and magnetic order. The moduli are Hill's means for a dense polycrystal at 0 K. They say how a perfect crystal gives at first, and nothing of when it yields or breaks. Our DFT code, VASP or ABINIT gives the forces and stresses, and our own scripts fit the constants to them. Outside our DFT code they also relax the atoms, and they correct VASP's stress for its cutoff."}, "notes": ["Our DFT code strained the relaxed crystal, in revPBE."], "structure": {"cell": {"a": 3.333}, "sites": [["Ta", "2a", 0, 0, 0]], "relaxed_in": "revPBE", "starting_structure": "a measured one from the Crystallography Open Database"}, "values": {"bulk_modulus_in_GPa": 191, "shear_modulus_in_GPa": 64, "Young's_modulus_in_GPa": 172}, "notes_on_the_results": {"notes": ["Elastic constants in GPa (atoms relaxed under strains of about 2%): C₁₁ = 257, C₁₂ = 158, C₄₄ = 75.3.", "A polycrystal, by Hill's mean: bulk modulus 191 GPa, shear modulus 63.6 GPa, Young's modulus 172 GPa, Poisson's ratio 0.35."]}, "run_times": {"this_calculation": ["Our DFT code, revPBE relaxation in a fixed cell for the elastic constants, 2 runs (1 atom, 28×28×28 k-mesh, 1 step): 6 to 8 s each on 4 vCPUs (AMD EPYC)."]}}